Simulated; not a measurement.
{"formula": "Ba2CuF6", "space_group": "C2/m", "property": "band gap and magnetic moments under pressure", "method": {"name": "r²SCAN, from cells of slightly less and more volume with the shape and atoms relaxed, at 0 K", "program": "dft", "known_error": "In our tests of r²SCAN on nine mostly stiff crystals without moments, the gap's dE/d ln V was on average 1.0 eV from the measured one and its dE/dP 7 meV per GPa, though a soft crystal's error per GPa can be many times that, and those tests say nothing of a magnet's slopes."}, "notes": ["The remaining notes are on the crystal's structure and ground state.", "r²SCAN can choose the wrong magnetic order, or give one to a crystal that really has none."], "caution": "Some of these results are doubtful; see the notes after them.", "values": {"gap_slope_with_pressure_meV_per_GPa": -10.0, "gap_slope_with_log_volume_eV": 0.78, "least_direct_gap_slope_with_log_volume_eV": 0.77, "log_moment_slope_with_log_volume": 0.0, "hydrostatic_bulk_modulus_GPa": 77.7}, "structure": {"cell": {"a": 9.783, "b": 5.909, "c": 4.503, "beta": 90.51}, "sites": [["Ba", "4i", 0.3331, 0, 0.7328], ["Cu", "2a", 0, 0, 0], ["F", "4i", 0.161, 0, 0.2313], ["F", "8j", 0.0919, 0.2649, 0.7651]], "relaxed_in": "r²SCAN", "starting_structure": "a calculated one from the Alexandria database"}, "ground_state": {"method": "r²SCAN", "program": "dft", "energy_above_hull_meV_per_atom": 29, "band_gap_eV": 1.19, "magnetic_order": "antiferromagnetic", "kind_of_order_is_decided_in_this_method": false}, "notes_on_the_results": {"notes": ["With 2% less and more volume (steps of 0.02 in ln V), and the shape and atoms relaxed, in the same magnetic order, the pressure changes by +1.63 and −1.47 GPa, which is a bulk modulus of 77.7 GPa. Each 1% of volume changes a by 0.31%, b by 0.38% and c by 0.30%, and the angles too.", "The r²SCAN gap changes by −16 meV when squeezed and by +15 meV when stretched, so dE/d ln V is 0.78 eV and dE/dP is −10.0 meV per GPa.", "The gap stays direct, so the least direct gap has nearly the same slope.", "The integral of the spin density's size, which is 0.12 μB per atom, changes by −0.01% when squeezed and by 0.00% when stretched, so d ln m/d ln V is 0.00.", "Its elastic constants didn't settle whether the structure is mechanically stable, and these results are for it with its symmetry kept.", "A slope of under 1 eV in the volume is within the method's error, so even its sign is unsure.", "The remaining notes are on the crystal's structure and ground state.", "The crystal's relaxation began in space group P-3m1 with 9 atoms in the primitive cell, and didn't keep that symmetry.", "The crystal lies 29 meV per atom above another structure of this formula, a measured one (COD 7221242) in space group Cmce.", "The magnetic order is undecided, since the lowest states are too close to rank with confidence.", "Without a U, the gap in r²SCAN of a compound with moments on an open d shell can be several times too narrow."]}, "run_times": {"this_property": ["r²SCAN relaxation in a fixed cell, 7 runs (18 atoms, 150 k-points, spin-polarised): from 20 s (1 step) to 62 s (4 steps) on 16 vCPUs (Intel Xeon), summing to 4.4 min.", "r²SCAN single point with band energies, 3 runs (18 atoms, 150 k-points, spin-polarised): from 30 s to 41 s (both of those: bands at 43 k-points) on 16 vCPUs (Intel Xeon), summing to 1.7 min.", "Together these used 97 vCPU-minutes."]}}